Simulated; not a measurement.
{"formula": "ScNi7", "space_group": "Fm-3m", "property": "plasma frequency and Fermi velocity", "method": {"name": "r²SCAN", "program": "The DFT code and BoltzTraP2 26.3.1", "known_error": "In our tests on 28 metals, its plasma frequencies missed the measured ones by 13% in the median and were mostly too high, most of all in the magnets Fe and FeSn, at 1.7 and 2.6 times the measured."}, "notes": ["BoltzTraP2 interpolated the bands from 511 irreducible k-points. The sums over the Fermi surface are at 300 K, without spin–orbit coupling. The plasma frequency is Drude's, unscreened. All electrons are taken to have one mean free path λ, which isn't calculated. Correlations that make electrons heavier are left out.", "These are the figures of the magnetic order that is given, and can change much with that order.", "The remaining notes are on the crystal's structure and ground state.", "r²SCAN can give a metal moments that are too large, or that the real one lacks, and can choose the wrong order."], "values": {"plasma_frequency_eV": 4.47, "rms_fermi_velocity_1e5_m_per_s": 2.81, "resistivity_times_mean_free_path_1e-16_ohm_m2": 8.03, "spin_polarisation_of_current_percent": 15}, "structure": {"cell": {"a": 7.147}, "sites": [["Sc", "4a", 0, 0, 0], ["Ni", "4b", 0.5, 0.5, 0.5], ["Ni", "24d", 0, 0.25, 0.25]], "relaxed_in": "r²SCAN", "starting_structure": "a calculated one from the Alexandria database"}, "ground_state": {"method": "r²SCAN", "program": "dft", "energy_above_hull_meV_per_atom": 100, "magnetic_order": "ferromagnetic"}, "notes_on_the_results": {"notes": ["The mean plasma frequency is 3.38 eV for the majority spin and 2.92 eV for the minority spin, which add in squares. In these sums the two spins have 0.25 and 0.86 states per eV and atom, with root-mean-square velocities of 4.51 and 2.09 × 10⁵ m/s. With one relaxation time, the current's spin polarisation is 15%, in favour of the majority spin."]}, "run_times": {"this_property": ["r²SCAN single point with band energies, 2 runs (8 atoms, 1,024 k-points, spin-polarised): 22 s (bands at 35 k-points) and 27 s (bands at 84 k-points) on 4 vCPUs (Intel Xeon).", "r²SCAN single point with band energies, 5 runs (8 atoms, 1,024 k-points, spin-polarised): from 16 s (bands at 195 k-points) to 29 s (bands at 511 k-points) on 16 vCPUs (AMD EPYC), summing to 1.8 min.", "BoltzTraP2, band interpolation and Boltzmann transport, 4 runs (8 atoms, 19 bands): from 11 s (35 irreducible k-points) to 17 s (511 irreducible k-points) on 4 vCPUs (AMD EPYC), summing to 50 s.", "Together these used 35 vCPU-minutes."]}}